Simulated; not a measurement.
{"material": "amorphous Hf₄₀Ta₃₅La₂₅ oxide", "nominal_atomic_percent": {"Hf": 13.11, "La": 8.2, "O": 67.21, "Ta": 11.48}, "how_its_cells_were_made": "The learned potential PET-MAD-S 1.6 cooled 6 melts of about 101 atoms (starting temperature 4400 to 4500 K) at 96 to 99 K/ps, with its pressure corrected to DFT's, to 45% of their starting temperature, and then to 300 K in a few ps. VASP, in r²SCAN+rVV10 without spin, then relaxed each glass's atoms and volume at 0 K. Springs kept the hot anions from pairing. So fast a quench leaves more disorder than a real glass has, and the composition may really crystallise or unmix.", "cell": "Number 5 of 6. One cell's values scatter about the glass's.", "atoms_in_the_cell": {"Hf": 13, "La": 9, "O": 67, "Ta": 11}, "structure": {"method": "A learned potential's quench, last relaxed in r²SCAN+rVV10 by our DFT code.", "cubic_cell_side_angstrom": 11.054, "positions_angstrom": {"Hf": [[7.97, 1.12, 3.11], [2.09, 0.26, 9.26], [10.65, 1.47, 11.01], [5.22, 0.11, 8.41], [6.69, 4.53, 3.83], [5.79, 5.23, 6.89], [10.03, 2.95, 5.96], [0.96, 10.95, 5.86], [2.97, 5.69, 3.18], [1.97, 3.69, 0.22], [4.33, 2.66, 2.63], [6.92, 1.75, 6.23], [2.86, 8.67, 4.16]], "La": [[9.07, 4.56, 1.23], [8.66, 8.64, 0.64], [6.72, 8.25, 4.29], [4.83, 9.91, 1.4], [10.48, 5.96, 4.48], [2.78, 3.0, 6.9], [9.39, 10.49, 8.21], [10.64, 6.08, 8.53], [3.55, 8.0, 9.29]], "O": [[7.19, 0.36, 7.71], [0.36, 7.0, 6.39], [3.84, 5.06, 6.7], [7.12, 3.16, 10.54], [0.49, 1.8, 6.61], [6.59, 8.23, 1.75], [0.82, 5.22, 10.6], [7.59, 5.47, 8.1], [1.34, 8.16, 0.1], [4.13, 7.24, 3.4], [6.47, 2.69, 2.87], [5.99, 9.29, 9.15], [8.49, 1.99, 4.95], [6.3, 3.59, 5.69], [2.97, 10.48, 5.5], [4.64, 4.57, 3.23], [3.07, 7.72, 5.92], [1.24, 2.07, 10.0], [10.09, 0.76, 3.27], [3.9, 2.26, 4.64], [10.96, 5.36, 2.26], [5.39, 6.83, 8.16], [1.55, 7.24, 2.83], [9.27, 8.03, 4.05], [2.57, 5.44, 1.2], [10.01, 6.83, 0.44], [9.99, 10.48, 5.71], [7.16, 7.01, 10.46], [6.83, 5.61, 2.02], [4.94, 1.0, 6.59], [4.4, 7.69, 0.38], [3.65, 1.58, 8.83], [0.89, 10.54, 7.82], [7.24, 8.47, 6.72], [1.88, 5.31, 4.8], [10.9, 3.31, 4.17], [4.0, 2.68, 0.59], [6.39, 6.1, 5.17], [0.92, 0.71, 1.49], [2.59, 9.66, 2.31], [8.24, 10.53, 10.42], [8.8, 1.86, 1.24], [2.84, 10.38, 10.87], [4.78, 9.6, 3.99], [1.26, 4.54, 7.33], [8.91, 8.25, 8.91], [0.08, 3.07, 1.1], [1.53, 1.14, 4.28], [10.65, 9.41, 1.95], [9.81, 4.79, 6.46], [6.43, 0.56, 4.62], [6.77, 0.37, 1.45], [0.2, 10.66, 10.37], [2.26, 3.11, 2.42], [8.62, 4.64, 3.57], [9.11, 1.68, 9.7], [4.3, 0.68, 2.77], [5.73, 1.14, 10.11], [1.93, 6.8, 8.44], [3.2, 4.01, 9.56], [8.17, 10.15, 3.3], [8.47, 2.66, 7.4], [5.87, 3.47, 8.29], [0.84, 9.41, 4.43], [9.42, 4.42, 9.77], [3.53, 10.11, 8.34], [5.29, 4.98, 10.79]], "Ta": [[5.89, 6.57, 0.68], [7.51, 1.14, 10.94], [4.45, 0.41, 4.71], [4.83, 3.26, 10.0], [7.97, 3.75, 8.88], [0.65, 2.06, 3.0], [10.01, 9.75, 3.86], [0.81, 6.51, 1.04], [2.08, 6.23, 6.59], [7.02, 7.87, 8.44], [1.28, 9.89, 1.01]]}}, "density": {"method": "The volume that VASP's r²SCAN+rVV10 gave after the learned potential's quench.", "known_error": "It was 4% from the measured density (root mean square) in 45 oxide glasses and dense films.", "g_per_cm3": 8.15}, "thermal_conductivity": {"method": "Calculated by the harmonic theory of Allen and Feldman, in r²SCAN+rVV10 without spin, by our plane-wave PAW DFT code. That relaxed the cell's atoms again at its volume, to 0.003 eV/Å, and found its force constants by perturbation theory, at 500 eV and Γ. They were interpolated to 4×4×4 wavevectors, with the long-ranged forces of the Born charges. A mode's diffusivity sums its couplings to the others by the heat flux, and we gave that sum's delta function a Gaussian's standard deviation of 1 meV, which is four spacings of the lower half of the modes. The modes have Bose–Einstein statistics, and the structure is frozen at every temperature. Anharmonicity, the long free paths of sound waves, any electrons' heat and a film's interfaces are left out.", "known_error": "It usually reads low, and it failed its check on films. For about 55 bulk oxide glasses at room temperature, it gave a median 0.8 of the measured value, and 0.65 to 1.1 for eight in ten. About a quarter of those were measured as diffusivities, which we multiplied by our own heat capacities. For 19 oxide and nitride films the median was 0.8 too, but that range was 0.5 to 1.6, and it predicted the changes between one laboratory's films no better than assuming none. In–Zn and In–Ga–Zn oxides read 0.45 to 0.75, and no oxide of Hf or Zr could be checked. Other temperatures are nearly unchecked, and the cold values can be much lower still, as Si₃N₄'s was at 100 K.", "cautions": ["Some of these results are doubtful; see the notes after them."], "at_300_k_w_per_m_k": 0.748, "along_x_y_and_z_at_300_k_w_per_m_k": [0.737, 0.75, 0.757], "by_temperature_w_per_m_k": {"100 K": 0.386, "150 K": 0.519, "200 K": 0.62, "250 K": 0.695, "300 K": 0.748, "400 K": 0.814, "500 K": 0.851, "600 K": 0.874}, "notes_on_the_results": {"cautions": ["In this cell, some interpolated modes away from Γ are imaginary, and are left out."]}}, "dielectric_response": {"method": "Perturbation theory in r²SCAN+rVV10 by our DFT code, on a shifted 2×2×2 mesh, with the ions' part from the harmonic modes at Γ. One soft mode can dominate that part in a cell.", "known_error": "These weren't themselves checked against measurements. In 356 oxide cells both constants were a median 2% above those of a method in VASP, whose static constant erred by about 25% against measured oxides. That one was 1.6 to 1.8 times too high for five of nine films with much La or Zr, and only 0.4 to 0.6 of the four highest measured constants, those of Nb₂O₅, SrTa₂O₆, LaLuO₃ and a bismuth borate.", "electronic_dielectric_constant": 4.34, "static_dielectric_constant": 22.8, "mean_born_charges_e": {"Hf": 4.92, "La": 4.4, "O": -2.51, "Ta": 5.85}}, "run_times": ["r²SCAN+rVV10 relaxation, perturbation theory with a field and Allen–Feldman sums in our DFT code (100 atoms): 703 s on 16 vCPUs (AMD EPYC)."]}